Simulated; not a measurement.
{"title": "Pt dissolved in OsAl", "series": ["Guests in OsAl, on the Al site", "Guests in OsAl, on the Os site", "Pt in intermetallic compounds, on a host atom's site"], "method": "Plane-wave PAW DFT in our DFT code, in a neutral periodic cell of the ideal crystal, of fixed size, at 0 K, with no zero-point energy or spin–orbit coupling. The learned potential PET-MAD-S 1.6 proposed starting structures, and gives none of the values. r²SCAN relaxed them with quicker settings: a 2×2×2 k-mesh, a smearing of 0.2 eV, coarser grids, larger cores for a host's late metals, and plane waves that fade out around 390 eV. r²SCAN's energies are single points at those structures, on a 5×5×5 mesh (interpolated from a coarser one) with that cutoff at 570 eV and a search for lower electronic and magnetic states, and are extrapolated from a smearing of 0.1 eV to none. PBEsol, RPBE and optB86b-vdW gave single points on the coarse mesh, with spin only where r²SCAN has moments and with those structures stretched to each one's own lattice, and take r²SCAN's correction for the mesh.", "definitions": "A solution energy is that of putting one guest atom in the crystal, and is positive where that costs energy. The guest comes from face-centred cubic Pt. A removed host atom goes to a reservoir at either of two limits. Each is where the host meets that pure element (hexagonal close-packed Os; face-centred cubic Al) or, if that comes first, where the other element's vacancies cost nothing. Each method has its own limits, which are named as in r²SCAN. These are outer bounds, which ignore antisites, the host's other compounds and any that the guest would form. A relaxation volume is by how much the defect would swell a free crystal, from the cell's pressure. The strain energy is roughly what that swelling would take off the solution energy, and hasn't been taken off. A route's highest saddle includes the making of any vacancy, and so is its activation energy in equilibrium, along its easiest direction. Routes and sites that aren't listed aren't compared, and may be lower.", "known_errors": "These solution energies haven't been checked against measurements. In compounds, activation energies were on average 51% off the measured ones, and 9 of 10 were too high. That misses our mark for the values. In tests, a final mesh 1.6 times as dense moved 9 solution energies by 0.03 eV on average (0.9% of their size, and 0.06 eV at most). Cells of twice the size moved 15 solution energies by 0.05 eV on average (1.4% of their size, and 0.19 eV at most). VASP in our DFT code's place moved 9 solution energies by 0.01 eV on average (0.3% of their size, and 0.03 eV at most).", "doubts": ["Some of these results are doubtful; see the notes after them."], "host": {"name": "OsAl", "structure": "CsCl type", "space_group": "Pm-3m (221)", "r²SCAN lattice constants, Å": [2.998, 2.998, 2.998], "r²SCAN bulk modulus, GPa": 253, "supercell": "108 sites, at least 12.72 Å from their images", "formation energy, eV per atom": {"r²SCAN": -0.44, "PBEsol": -0.35, "RPBE": -0.36, "optB86b-vdW": -0.37}, "r²SCAN mean Bader charges, e": {"Os": -2.29, "Al": 2.29}, "r²SCAN chemical potentials, in eV from the pure elements'": {"Os-rich": {"Os": 0.0, "Al": -0.89}, "Al-rich": {"Os": -0.89, "Al": 0.0}}}, "sites": {"on the Os site": {"solution energy, eV": {"against pure Os": {"r²SCAN": -1.7, "PBEsol": -1.66, "RPBE": -1.55, "optB86b-vdW": -1.59}, "Os-rich": {"r²SCAN": -1.7, "PBEsol": -1.66, "RPBE": -1.55, "optB86b-vdW": -1.59}, "Al-rich": {"r²SCAN": -2.59, "PBEsol": -2.36, "RPBE": -2.28, "optB86b-vdW": -2.32}}, "agreement": "r²SCAN, PBEsol, RPBE and optB86b-vdW put its value against pure Os from -1.70 to -1.55 eV, a spread of 9% of r²SCAN's value.", "in r²SCAN": {"guest's nearest atoms' distances, Å": {"Al": [2.63, 2.63, 2.63, 2.63, 2.63, 2.63, 2.63, 2.63], "Os": [3.0, 3.0, 3.0, 3.0, 3.0, 3.0]}, "guest's Bader charge, e": -2.06, "guest's Bader volume, Å³": 22.4, "guest's moment, μB": 0.0, "relaxation volume, Å³": 0.9, "those distances in the perfect crystal, Å": {"Al": [2.6, 2.6, 2.6, 2.6, 2.6, 2.6, 2.6, 2.6], "Os": [3.0, 3.0, 3.0, 3.0, 3.0, 3.0]}, "guest's distance from the site, Å": 0.0, "largest move of a host atom, Å": 0.04, "strain energy of the fixed cell, eV": 0.0, "atoms around the guest (x y z from it, Å)": "Al 1.52 -1.52 1.52; Al 1.52 1.52 1.52; Al -1.52 -1.52 1.52; Al 1.52 1.52 -1.52; Al 1.52 -1.52 -1.52; Al -1.52 1.52 1.52; Al -1.52 1.52 -1.52; Al -1.52 -1.52 -1.52; Os 0.00 0.00 -3.00; Os 0.00 0.00 3.00; Os -3.00 0.00 0.00; Os 0.00 3.00 0.00; Os 3.00 0.00 0.00; Os 0.00 -3.00 0.00"}}, "on the Al site": {"solution energy, eV": {"against pure Al": {"r²SCAN": 1.86, "PBEsol": 1.65, "RPBE": 1.66, "optB86b-vdW": 1.71}, "Os-rich": {"r²SCAN": 0.98, "PBEsol": 0.95, "RPBE": 0.94, "optB86b-vdW": 0.97}, "Al-rich": {"r²SCAN": 1.86, "PBEsol": 1.65, "RPBE": 1.66, "optB86b-vdW": 1.71}}, "agreement": "r²SCAN, PBEsol, RPBE and optB86b-vdW put its value against pure Al from 1.65 to 1.86 eV, a spread of 11% of r²SCAN's value.", "in r²SCAN": {"guest's nearest atoms' distances, Å": {"Os": [2.62, 2.62, 2.62, 2.62, 2.62, 2.62, 2.62, 2.62], "Al": [3.0, 3.0, 3.01, 3.01, 3.01, 3.01]}, "guest's Bader charge, e": -0.5, "guest's Bader volume, Å³": 15.2, "guest's moment, μB": 0.0, "relaxation volume, Å³": 3.5, "those distances in the perfect crystal, Å": {"Os": [2.6, 2.6, 2.6, 2.6, 2.6, 2.6, 2.6, 2.6], "Al": [3.0, 3.0, 3.0, 3.0, 3.0, 3.0]}, "guest's distance from the site, Å": 0.0, "largest move of a host atom, Å": 0.03, "strain energy of the fixed cell, eV": 0.01, "atoms around the guest (x y z from it, Å)": "Os -1.51 1.51 1.51; Os 1.51 1.51 -1.51; Os 1.51 -1.52 -1.51; Os 1.51 -1.52 1.51; Os -1.52 -1.51 -1.51; Os -1.51 1.52 -1.51; Os -1.52 -1.51 1.51; Os 1.51 1.52 1.51; Al 0.00 0.00 3.00; Al 0.00 0.00 -3.00; Al 3.01 0.00 0.00; Al 0.00 -3.01 0.00; Al 0.00 3.01 0.00; Al -3.01 0.00 0.00"}}}, "compared": {"Os-rich": {"lowest of these sites": {"r²SCAN": "Os site", "PBEsol": "Os site", "RPBE": "Os site", "optB86b-vdW": "Os site"}, "each route's highest saddle over the guest on its lowest site, eV": {"by Os vacancies": {"r²SCAN": 4.36, "PBEsol": 4.38, "RPBE": 3.98, "optB86b-vdW": 4.17}, "by Al vacancies": {"r²SCAN": 8.56, "PBEsol": 8.55, "RPBE": 7.86, "optB86b-vdW": 8.17}}, "lowest of these routes": {"r²SCAN": "by Os vacancies", "PBEsol": "by Os vacancies", "RPBE": "by Os vacancies", "optB86b-vdW": "by Os vacancies"}}, "Al-rich": {"lowest of these sites": {"r²SCAN": "Os site", "PBEsol": "Os site", "RPBE": "Os site", "optB86b-vdW": "Os site"}, "each route's highest saddle over the guest on its lowest site, eV": {"by Os vacancies": {"r²SCAN": 3.48, "PBEsol": 3.68, "RPBE": 3.26, "optB86b-vdW": 3.44}, "by Al vacancies": {"r²SCAN": 11.22, "PBEsol": 10.66, "RPBE": 10.04, "optB86b-vdW": 10.38}}, "lowest of these routes": {"r²SCAN": "by Os vacancies", "PBEsol": "by Os vacancies", "RPBE": "by Os vacancies", "optB86b-vdW": "by Os vacancies"}}}, "notes_on_the_results": {"doubts": ["The route by Os vacancies has doubts, which its own record lists.", "The route by Al vacancies has doubts, which its own record lists."]}, "run_times": ["r²SCAN relaxation of the perfect supercell, in our DFT code (108 atoms): 31 s on 16 vCPUs (AMD EPYC).", "r²SCAN single points at the full cutoff, on the fine mesh with a search for lower electronic states, and on the coarse mesh, in our DFT code, 3 runs (108 atoms): 37 to 48 s each on one H100.", "single points in PBEsol, RPBE, optB86b-vdW, in our DFT code, 3 runs (108 atoms): 10 to 23 s each on one H100.", "relaxations of a reference crystal or molecule in each functional, in our DFT code, 8 runs (1 to 2 atoms): 6 to 20 s each on 8 vCPUs (AMD EPYC).", "a search for single sites' forms with the learned potential PET-MAD-S 1.6, which only proposes structures, 2 runs (108 atoms): 72 to 79 s each on 4 vCPUs (AMD EPYC).", "r²SCAN relaxations of one site, in our DFT code, 2 runs (108 atoms): 36 to 69 s each on 8 vCPUs (AMD EPYC 9755, Intel Xeon 6975P-C)."]}